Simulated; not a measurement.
{"step": "AlHBr2* → AlBr2* + H*", "face": "D0₂₃-ZrAl₃(110)", "about": "Part of a network of reactions for the thermal atomic layer deposition of ZrAl3 on itself. The slab was cut from the crystal at rev-vdW-DF2's lattice (a = 4.007, c = 17.296 Å), and is 8.6 Å thick, with its lowest 57% of atoms held and Al outermost. In rev-vdW-DF2 it had the lowest surface energy of 26 endings of 5 low-index faces that aren't polar, each in its smallest cell, at chemical potentials midway between those of the film's equilibria with its two neighbouring solids. In rev-vdW-DF2's tests of this slab with Cl, CO and an adatom, a finer k-mesh than the energies' moved an energy of adsorption by up to 0.03 eV (1.9%), a wider cell (where the site was the same) by 0.01 eV (0.7%), and more held layers by 0.05 eV (3.6%), where the percentages are of those energies' mean size. The film is taken to be this form of the crystal, though it may grow in another, or be amorphous.", "method": "Plane-wave PAW DFT in our DFT code. rev-vdW-DF2 made the structures and vibrations, from starts that learned potentials proposed, and r²SCAN+rVV10, optB88-vdW and RPBE are single points on those structures. optB88-vdW is close kin to rev-vdW-DF2, so their agreement shows little, and RPBE has no dispersion, so it binds large fragments too weakly. A star marks what is adsorbed. Each fragment is alone in its cell on a clean face, where a film that grows is crowded and rough. Energies are electronic, with no zero-point energy unless they say so. The slab is Al66Zr18, with its lowest 48 atoms held, in a cell of 1.47 nm² by 25 Å, with a dipole correction. Its k-mesh is 2×2 shifted for structures and 3×3 shifted for energies, which are extrapolated from a Gaussian smearing of 0.2 eV. Each energy had a search for lower electronic states. rev-vdW-DF2's also tested for a magnet, and the other methods have spin only where it found one. Wavenumbers are with the slab held still, so by the reduced mass the stretch of a bond to one of its atoms is too low, by up to about half where that atom is much the lighter. Reactants and products are each at their lowest found, and apart, from runs that aren't among those timed here. Free molecules and solids were relaxed in rev-vdW-DF2 too, in cells and meshes of their own, and each method has one cutoff for them and the slab. Atoms count as bonded within 1.22 times the sum of their covalent radii plus 0.1 Å, and hollows of different stacking aren't told apart.", "search": "The learned potential PET-MAD began 18 scans and 40 guesses with the bonds half made, and refined the lowest, which it also tried at 24 other places. Another learned potential climbed from 32 copies of the lowest tops. DFT tried 2 of the lowest paths, and a lower one may exist. Moves between sites and conformers are taken to be faster than the step. One calculator jumped between all these structures, which is the likely cause of any warning on its trajectory's energy.", "known_errors": ["Against 15 barriers of small molecules on Ru, Rh, Ir and NiAl, derived from measurements (three are those of functionals that match molecular beams, one of them RPBE), the mean absolute error was 0.41 eV (46% of the mean size) in rev-vdW-DF2, 0.50 (55%) in r²SCAN+rVV10, 0.35 (39%) in optB88-vdW and 0.16 (18%) in RPBE. On average rev-vdW-DF2 put the 7 from the gas 0.56 eV (77%) too low, the 5 splittings on the surface 0.29 eV (31%) too low and the 3 recombinations 0.28 eV (22%) too high. In rev-vdW-DF2, 29 differences between them of over 0.2 eV (0.87 on average) were 58% off, and 86% had the right sign. So rev-vdW-DF2 missed our pass mark (0.2 eV and 25%, with differences under 50% off and 85% right in sign). RPBE met it. Trends between faces are barely tested. No measured case had a halogen, a precursor or a large ligand, or was on Mo or a silicide.", "In all 26 whole reactions that were checked against tabulated enthalpies (of metal halides, carbonyls and RuO₄), all four methods put the way from the gaseous precursor to the film too far uphill, by a mean 1.6 to 1.9 eV a molecule (47% to 57% of the mean size). Their spread doesn't show this error, and how it's shared among the steps is unknown.", "A random 162 steps were searched again on PET-MAD alone, about three times as hard and from another seed. In rev-vdW-DF2 its top was over 0.1 eV lower (about 14% of a typical barrier) in 24, and that much higher in 11. Only 10 of the lower ones were converged saddles that lead to the products, and those were at most 0.5 eV lower.", "As a test of the program alone, VASP made r²SCAN+rVV10 single points on the same structures for 1099 steps of smaller fragments without spin. Its barriers differed from our DFT code's by a mean 0.004 eV (0.6% of their mean size), and by at most 0.03."], "outcome": "The top is a saddle that was converged on DFT's forces, with a negative curvature along its mode. DFT relaxations from its two sides gave the structures before and after it. Those could stop at 0.05 eV/Å, so either may be a shelf and no true minimum.", "top_above_the_reactants_eV": {"rev-vdW-DF2": 0.31, "r²SCAN+rVV10": 0.38, "optB88-vdW": 0.32, "RPBE": 0.3, "range": "0.08 eV, 24% of their mean size (0.07 eV without RPBE)"}, "top_above_the_free_molecule_eV": {"rev-vdW-DF2": -2.03, "r²SCAN+rVV10": -2.14, "optB88-vdW": -1.96, "RPBE": -1.33, "range": "0.81 eV, 43% of their mean size (0.18 eV without RPBE)", "signs": "agree"}, "reaction_energy_eV": {"rev-vdW-DF2": 0.14, "r²SCAN+rVV10": 0.2, "optB88-vdW": 0.17, "RPBE": 0.12, "range": "0.08 eV, 51% of their mean size (0.06 eV without RPBE)", "signs": "agree"}, "rates": {"about": "By transition-state theory, at kT/h over the highest in free energy of the top and the two sides, with no tunnelling, diffusion or count of equivalent paths. Where two fragments meet, a constant is per site, and is to be multiplied by both coverages. The adsorbate's atoms vibrate harmonically on a rigid slab, with imaginary modes and those under 50 cm⁻¹ raised to that, which understates the entropy of what is loosely bound.", "°C": [200, 300, 400], "forward": {"rev-vdW-DF2_zero_point_change_to_the_top_eV": -0.06, "rev-vdW-DF2_prefactor_over_the_top_at_300_°C_per_s": "1.7e+13", "log10_rate_constant_per_s": {"rev-vdW-DF2": [10.5, 11.0, 11.4], "r²SCAN+rVV10": [9.7, 10.4, 10.9], "optB88-vdW": [10.3, 10.9, 11.3], "RPBE": [10.6, 11.1, 11.5], "range": [0.9, 0.7, 0.6], "range_without_RPBE": [0.8, 0.6, 0.5]}}, "backward": {"rev-vdW-DF2_zero_point_change_to_the_top_eV": -0.03, "rev-vdW-DF2_prefactor_over_the_top_at_300_°C_per_s": "9.3e+12", "log10_rate_constant_per_s": {"rev-vdW-DF2": [11.5, 11.8, 12.0], "r²SCAN+rVV10": [11.3, 11.6, 11.9], "optB88-vdW": [11.6, 11.9, 12.1], "RPBE": [11.3, 11.6, 11.9], "range": [0.3, 0.3, 0.2], "range_without_RPBE": [0.3, 0.3, 0.2]}}, "from_the_gas": {"about": "Of an ideal gas that is trapped at every collision, and then either leaves or takes this step, on 15 sites a nm².", "collisions_per_site_and_s_at_10_Pa": [5900.0, 5400.0, 4900.0], "log10_chance_per_collision": {"rev-vdW-DF2": [0.0, 0.0, 0.0], "r²SCAN+rVV10": [0.0, 0.0, 0.0], "optB88-vdW": [0.0, 0.0, 0.0], "RPBE": [0.0, 0.0, 0.0], "range": [0.0, 0.0, 0.0], "range_without_RPBE": [0.0, 0.0, 0.0]}}}, "in_rev-vdW-DF2": {"apart": {"AlHBr2*": "Al to 3 Al and 1 Zr; Br to 1 Al (×2); H to 1 Al", "AlBr2*": "Al to 4 Al and 1 Zr; Br to 1 Al (×2)", "H*": "H to 2 Al"}, "along_the_path": {"before": {"eV_against_the_top_on_the_structures_mesh": -0.3, "parting_Al1–H4_Å": 1.8, "bonded": "Al to 3 Al and 1 Zr; Br to 1 Al (×2); H to 1 Al"}, "top": {"eV_against_the_top_on_the_structures_mesh": 0.0, "parting_Al1–H4_Å": 3.08, "bonded": "Al to 4 Al and 1 Zr; Br to 1 Al (×2); H to 1 Al"}, "after": {"eV_against_the_top_on_the_structures_mesh": -0.17, "parting_Al1–H4_Å": 3.65, "bonded": "Al to 4 Al and 1 Zr; Br to 1 Al (×2); H to 2 Al"}}, "at_the_top": {"bonds_to_the_slab_Å": {"Al1–Zr(s)": [2.7], "Al1–Al(s)": [2.89, 2.93, 2.96, 2.96], "Br2–Al(s)": [2.81], "Br3–Al(s)": [2.79], "H4–Al(s)": [1.65]}, "own_bonds_Å": {"Al1–Br2": 2.4, "Al1–Br3": 2.4}, "bader_charge_e": -1.42, "bader_charges_e": {"Al1": 0.86, "Br2": -0.79, "Br3": -0.79, "H4": -0.7}, "work_function_eV": {"clean": 4.21, "with_it": 4.47}, "d_band_centre_of_the_bonded_atoms_when_clean_eV": 1.24, "largest_move_of_a_slab_atom_Å": 0.13, "wavenumbers_cm-1": "305i 34 37 41 77 84 128 150 334 346 426 1593", "structure_Å": "Al1 0.00 0.00 1.21; Br2 1.89 0.06 2.69; Br3 -2.00 0.19 2.51; H4 -0.01 -3.06 1.53; Zr(s) 0.12 -0.12 -1.49; Al(s) 2.63 -0.58 0.06; Al(s) 0.66 -2.59 0.10; Al(s) -2.56 0.41 -0.22; Al(s) -0.46 2.50 -0.32"}}, "notes": ["No barrier was sought between the gas and its adsorbed state."], "run_times": ["a search for a fragment's poses with the learned potential PET-MAD (88 atoms): 599 s on 16 vCPUs (Intel Xeon).", "a search for a step's saddles with the learned potential PET-MAD (88 atoms): 546 s on 16 vCPUs (Intel Xeon).", "rev-vdW-DF2 search for a saddle and its ends in our DFT code, with the learned potential PET-MAD choosing the steps (88 atoms): 374 s on 16 vCPUs (AMD EPYC).", "rev-vdW-DF2 relaxation of a slab in our DFT code (84 atoms): 34 s on 16 vCPUs (Intel Xeon).", "rev-vdW-DF2 single point on a slab in our DFT code, with a search for lower electronic states, 3 runs (84 to 88 atoms): 63 to 690 s each on 16 vCPUs (AMD EPYC, Intel Xeon).", "r²SCAN+rVV10 single point on a slab in our DFT code, with a search for lower electronic states, 2 runs (84 to 88 atoms): 95 to 99 s each on 16 vCPUs (AMD EPYC).", "optB88-vdW single point on a slab in our DFT code, with a search for lower electronic states, 2 runs (84 to 88 atoms): 38 to 56 s each on 16 vCPUs (AMD EPYC).", "RPBE single point on a slab in our DFT code, with a search for lower electronic states, 2 runs (84 to 88 atoms): 24 to 31 s each on 16 vCPUs (AMD EPYC).", "searches for saddles and their ends with a learned potential, and not DFT (88 atoms): 16 s on one shared H100.", "rev-vdW-DF2 force constants of an adsorbate by finite differences in our DFT code (88 atoms): 362 s on 16 vCPUs (Intel Xeon)."]}